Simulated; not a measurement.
{"formula": "TmAu2", "space_group": "I4/mmm", "property": "relaxed structure and ground state", "method": {"name": "r²SCAN0", "program": "our DFT code", "in_general": "The crystal is relaxed with density functional theory in our DFT code, a plane-wave PAW code, using r²SCAN0, a hybrid of r²SCAN with a quarter of exact exchange, with spin. DFT starts from a learned potential's guess (PET-MAD or PET-OMat) where that lies near the starting structure, and from the starting structure too where the guess goes far. A few collinear magnetic orders are tried wherever a moment survives, and the relaxation keeps the starting symmetry unless such an order lowers it. All this is at 0 K, for perfectly ordered crystals, without zero-point energy, spin–orbit coupling, a Hubbard U or long-range dispersion forces. Here r²SCAN relaxes each crystal first and searches its magnetic orders. r²SCAN0 then relaxes it again on a coarser k-mesh, and its energy is corrected to the usual mesh by the change that r²SCAN shows between the two. In HSE06, where we tested it, that leaves an error of about 2 meV per atom in an insulator, and up to 20 in a metal. Where both functionals give a crystal no moments and a gap of over 0.15 eV, and r²SCAN shows that the coarser mesh displaces its structure, that is corrected in the same way.", "caveats": ["Holding 4f in the core can leave false steps in formation energy against La and Lu, which keep it in the valence. We haven't measured them in r²SCAN0. A frozen 4f shell overstates the lanthanides' contraction. In our r²SCAN tests against measured cells, insulators' volumes were typically 2% too large with Pr or Nd and 1 to 2% too small with Dy to Tm, against 0.5% too large with Y, La or Lu.", "Our PAW files hold the 4f electrons of Tm in the core, as those of a trivalent ion, so its 4f moments and levels are left out unless a method treats that shell by name."]}, "notes": ["Tm is calculated as trivalent, with its 4f electrons held in the core, so their moment and levels are left out. Its PAW file is pslibrary's, regenerated by Quantum ESPRESSO 7.5's atomic code with an added f projector that was set by agreement with VASP.", "Holding 4f in the core can leave false steps in formation energy against La and Lu, which keep it in the valence. We haven't measured them in r²SCAN0. A frozen 4f shell overstates the lanthanides' contraction. In our r²SCAN tests against measured cells, insulators' volumes were typically 2% too large with Pr or Nd and 1 to 2% too small with Dy to Tm, against 0.5% too large with Y, La or Lu.", "r²SCAN0 began from r²SCAN's result, and ran on a coarser k-mesh. Its energy is corrected to the usual mesh by the change that r²SCAN shows between the two, which in a metal leaves it uncertain by 5 to 20 meV per atom."], "values": {"volume_Å3_per_atom": 19.81, "density_g_per_cm3": 15.73, "formation_energy_eV_per_atom": -0.968, "band_gap_eV": 0.0, "magnetic_order_without_4f_moments": "none"}, "structure": {"cell": {"a": 3.654, "c": 8.899}, "sites": [["Tm", "2a", 0, 0, 0], ["Au", "4e", 0, 0, 0.3356]], "relaxed_in": "r²SCAN0", "starting_structure": "a measured one from the Crystallography Open Database", "before_relaxation": {"space_group": "I4/mmm", "cell": {"a": 3.644, "c": 8.896}, "sites": [["Tm", "2a", 0, 0, 0], ["Au", "4e", 0, 0, 0.333]]}}, "measured": ["Measured at an unlisted temperature: a = 3.644 Å and c = 8.896 Å (Atoji, The Journal of Chemical Physics, 1970; COD 1510472). The relaxed volume is 0.6% larger. In the measured cell, the relaxed fractional coordinates put every atom within 0.03 Å of its measured place."], "notes_on_the_results": {"notes": ["Relaxed TmAu₂: space group I4/mmm, 3 atoms in the primitive cell, 19.81 Å³ per atom, 15.73 g/cm³", "Neighbours: Tm has 10 Au (8 at 2.97 and 2 at 2.99 Å) and 4 Tm at 3.65 Å. Au has 5 Au (1 at 2.93 and 4 at 3.00 Å) and 5 Tm (4 at 2.97 and 1 at 2.99 Å).", "Formation energy: −0.968 eV per atom, from hcp Tm (space group P6_3/mmc, with weak ferromagnetic 5d moments in r²SCAN0) and fcc Au (space group Fm-3m).", "Magnetism: no moments. Tm's 4f moment is left out, since its 4f electrons are held in the core. No lower state with moments came from a search in r²SCAN.", "r²SCAN had relaxed the crystal to 20.00 Å³ per atom.", "Band gap (r²SCAN0): none, so it is a metal."]}, "run_times": {"this_calculation": ["Our DFT code, r²SCAN single point, 6 runs (3 atoms): from 4 s (512 k-points, light settings) to 18 s (3,888 k-points) on 4 vCPUs, summing to 46 s.", "Our DFT code, r²SCAN relaxation (3 atoms, 600 k-points, 5 steps): 9 s on 4 vCPUs (AMD EPYC).", "Our DFT code, r²SCAN relaxation (3 atoms, 3,888 k-points, 4 steps): 6 s on 16 vCPUs (AMD EPYC).", "Our DFT code, r²SCAN0 relaxation (3 atoms, 432 k-points, 4 steps): 86 s on 16 vCPUs (AMD EPYC).", "Together these used 28 vCPU-minutes."]}}